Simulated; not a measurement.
{"property": "XPS core-level shifts at a defect", "host": "β-Ga₂O₃", "formula": "Ga2O3", "space_group": "C2/m", "defect": "Si on a site of Ga next to a vacancy of Ga", "symbol": "Si_Ga–v_Ga(-2)", "charge": -2, "series": ["Core-level shifts of Si in β-Ga₂O₃", "Core-level shifts of the host's atoms around a guest on a site of Ga next to a vacancy of Ga in β-Ga₂O₃"], "method": "Every value is calculated by DFT, and not measured, in the plane-wave PAW program VASP 6.6.1. The cell has 170 sites, on a lattice from r²SCAN in our DFT code, with one mean-value k-point, a cutoff of 410 eV, a finer grid for the density than usual and the PAW files Ga_d_GW, O and Si_GW. The start is the lowest state of this charge in an earlier search of many sites, shapes and spins, in r²SCAN and HSE06. Its relaxation is in the meta-GGA r²SCAN, as a closed shell. That state's bonds, charges and core levels are used to choose at most three atoms, within 5.5 Å of the defect. On that structure, r²SCAN, the screened hybrid HSE06 and the GGA PBEsol give each one's binding energy as the difference of two total energies (ΔSCF), without and with a whole core hole. Its electron leaves the cell, the valence electrons relax, and the atoms and the other core electrons are held. The hole has no spin, and there is no spin–orbit coupling. Such an energy holds a constant of the PAW file, so only its shift is given, from a reference in the same supercell. Our own code aligns each cell with the perfect one by its far atoms' core levels, and takes out the potential of a charged defect's images, as Kumagai and Oba's point charges (Phys. Rev. B 89, 195205) in the crystal's calculated static permittivity. Bader charges are from critic2, with the smooth valence density summed in the whole density's basins, so they can differ from all-electron ones. The warm-ups start from neutral atoms' density, which in a charged cell draws a harmless warning from VASP's mixer (BRMIX).", "definitions": "A positive shift is to a higher binding energy. It's that between two peaks of one sample, with one Fermi level, in the limit of few defects. A defect that moves the Fermi level also moves all the peaks together, which isn't counted. A charged defect's own potential is counted, with no screening by free carriers or by a nearby defect of the other sign. The initial-state part is from the Kohn–Sham core level in the ground state, and the screening part is the rest, which is negative where the electrons screen the hole better than at the reference. The final state is the one that an SCF with a closed shell reached, and there are no satellites, widths or intensities. Few atoms lie beside a dilute defect, so a shift doesn't show that its peak could be seen. A small v is a vacancy.", "lab_check": "This method missed its lab check, whose mark was a mean miss of 25%. On 36 shifts of a host's atom with one or two known bonds changed, r²SCAN's mean miss was 0.63 eV, or 56% of the measured shifts' mean size (59% in HSE06 and 52% in PBEsol). Of the 34 that were measured at 0.3 eV or more, it gave 33 the right sign and 1 almost no shift, but it gave the smaller shift of Si–H in silicon the wrong sign. All are lines of O, C, Si, Ge or As, so no metal's line was checked, and none was measured at a lone defect in a bulk crystal. They are of the same bond at a surface, at an interface or in a film, where its strain, screening and charge differ. Our shift was too large in 13 of the 14 where our defect was charged (mostly O–H), and too small in 15 of the 22 where it was neutral. On 6 shifts between two forms of a guest, mostly in heavily doped or implanted samples, r²SCAN's mean miss was 2.55 eV (89%), with every sign right. Most of that miss is from two shifts in SiO₂ between forms of opposite charge, which it made about 2.5 times too large.", "known_error": "In our tests in r²SCAN, a cell about twice as large moved 35 shifts at 16 charged defects by a mean 0.02 eV (1.5% of their mean size) and at most 0.08, and 12 shifts at 6 neutral ones by a mean 0.04 eV (6%) and at most 0.15, at a deep defect in silicon. A cutoff of 600 eV with harder PAW files for the light elements moved 20 shifts by a mean 0.01 eV (0.7%). Like atoms' core levels in the perfect cells differ by up to 0.04 eV, and mostly by under 0.01, so a shift of under 0.1 eV means little. Searching 61 defects again, with three times the random moves, found a lower state at 7 of their 183 stable charges (4%).", "notes": ["In our tests on a few gas molecules, the frozen core of this PAW file for Si made Si 2p shifts about 10% larger than all-electron ΔSCF's in PySCF with bonds to F or Cl, and about 20% with bonds to O."], "lines": [{"line": "Si 2p", "atom": "Si1", "which": "the defect's own Si", "neighbours_in_r²SCAN": "6 O at 1.75 to 1.85 Å", "Bader_charge_in_r²SCAN_e": 3.23, "against": "the line of Si_Ga(+1) in the same crystal", "shift_eV": {"r²SCAN": -1.23, "HSE06": -1.26, "PBEsol": -1.21}, "agreement_between_methods": "The three methods agree on the sign. They span 0.05 eV, or 4% of their mean size.", "parts_in_r²SCAN_eV": {"initial_state": -0.98, "screening": -0.25}, "alignment_and_images_included_in_r²SCAN_eV": -0.98, "reference_sites_in_r²SCAN": [{"neighbours": "4 O at 1.65 to 1.66 Å", "Bader_charge_e": 3.2}]}, {"line": "O 1s", "atom": "O6", "which": "the O whose bonds the defect changes most, or one of several such, which is on or near a site of its own, 1.7 Å from the nearest part of the defect", "neighbours_in_r²SCAN": "1 Si at 1.75 Å and 2 Ga at 1.95 Å", "Bader_charge_in_r²SCAN_e": -1.43, "against": "the line of O on the same kind of site in the perfect crystal", "shift_eV": {"r²SCAN": -0.87, "HSE06": -0.88, "PBEsol": -0.84}, "shift_from_the_mean_line_of_all_its_sites_eV": {"r²SCAN": -1.09, "HSE06": -1.12, "PBEsol": -1.06}, "agreement_between_methods": "The three methods agree on the sign. They span 0.04 eV, or 5% of their mean size.", "parts_in_r²SCAN_eV": {"initial_state": -1.12, "screening": 0.25}, "alignment_and_images_included_in_r²SCAN_eV": -0.67, "reference_sites_in_r²SCAN": [{"share": 0.33, "neighbours": "4 Ga at 1.87 to 2.08 Å", "Bader_charge_e": -1.31, "shift_from_the_mean_eV": 0.1}, {"share": 0.33, "neighbours": "3 Ga at 1.84 to 1.94 Å", "Bader_charge_e": -1.3, "shift_from_the_mean_eV": 0.12}, {"is_this_atom's": true, "share": 0.33, "neighbours": "3 Ga at 1.84 to 1.94 Å", "Bader_charge_e": -1.3, "shift_from_the_mean_eV": -0.22}]}, {"line": "O 1s", "atom": "O9", "which": "of the O at and around the defect, the one with the largest initial-state shift, which is on or near a site of its own, 2.0 Å from the nearest part of the defect", "neighbours_in_r²SCAN": "3 Ga at 1.89 to 1.94 Å", "Bader_charge_in_r²SCAN_e": -1.27, "against": "the line of O on the same kind of site in the perfect crystal", "shift_eV": {"r²SCAN": -1.95, "HSE06": -1.98, "PBEsol": -1.86}, "shift_from_the_mean_line_of_all_its_sites_eV": {"r²SCAN": -1.85, "HSE06": -1.88, "PBEsol": -1.75}, "agreement_between_methods": "The three methods agree on the sign. They span 0.12 eV, or 6% of their mean size.", "parts_in_r²SCAN_eV": {"initial_state": -2.04, "screening": 0.09}, "alignment_and_images_included_in_r²SCAN_eV": -0.64, "reference_sites_in_r²SCAN": [{"is_this_atom's": true, "share": 0.33, "neighbours": "4 Ga at 1.87 to 2.08 Å", "Bader_charge_e": -1.31, "shift_from_the_mean_eV": 0.1}, {"share": 0.33, "neighbours": "3 Ga at 1.84 to 1.94 Å", "Bader_charge_e": -1.3, "shift_from_the_mean_eV": 0.12}, {"share": 0.33, "neighbours": "3 Ga at 1.84 to 1.94 Å", "Bader_charge_e": -1.3, "shift_from_the_mean_eV": -0.22}]}], "structure_in_r²SCAN": {"shape": "One Si lies between the sites, with 6 O at 1.75 to 1.85 Å. A 4-fold site of Ga is empty, 1.81 Å from the Si. A 4-fold site of Ga is empty, 1.81 Å from the Si. The two empty sites are 3.62 Å apart. The empty site of Ga is of kind 1 of 2, which has 4 O at 1.84 to 1.87 Å in the perfect crystal. The empty site of Ga is of kind 1 of 2, which has 4 O at 1.84 to 1.87 Å in the perfect crystal.", "largest_force_eV_per_Å": 0.02, "nearest_and_most_shifted_atoms": {"columns": "atom, x, y and z (Å from the defect's middle), Bader charge (e), and initial-state shift (eV; Ga 2p, O 1s and Si 2p) from its own site in the perfect crystal, or for one of the defect's own atoms from its reference", "rows": ["Si1 0.000 0.000 0.001 +3.23 -0.98", "O2 0.314 1.326 -1.249 -1.39 -1.06", "O3 -0.312 -1.325 1.250 -1.39 -1.06", "O4 0.310 -1.330 -1.250 -1.39 -1.07", "O5 -0.310 1.330 1.250 -1.39 -1.07", "O6 1.648 -0.004 0.588 -1.43 -1.12", "O7 -1.647 0.003 -0.588 -1.43 -1.12", "O8 -2.815 -0.004 2.571 -1.27 -2.04", "O9 2.816 0.004 -2.572 -1.27 -2.04", "Ga10 -1.396 -2.805 1.124 +1.92 -0.57", "Ga11 1.398 2.805 -1.123 +1.92 -0.57", "Ga12 1.534 1.504 1.814 +1.97 -0.64", "Ga13 -1.533 -1.504 -1.814 +1.97 -0.64", "Ga14 -1.527 1.513 -1.814 +1.97 -0.63", "Ga15 -1.395 2.813 1.129 +1.91 -0.55", "Ga16 1.528 -1.514 1.815 +1.97 -0.64"]}, "references": {"Si_Ga(+1)": "One Si lies on a 4-fold site of Ga, with 4 O at 1.65 to 1.66 Å. The site of Ga that holds Si is of kind 1 of 2, which has 4 O at 1.84 to 1.87 Å in the perfect crystal."}, "primitive_cell_Å": ["0.0000 3.0398 0.0000", "-1.3888 0.0000 5.6410", "6.1283 -1.5199 0.0022"], "supercell_matrix": [[-2, -2, -1], [-4, 1, 0], [1, -1, -2]], "nearest_image_Å": 12.6}, "run_times": ["r²SCAN relaxation in VASP, with core levels and a triplet's single point, 2 runs (169 to 170 atoms): 1,905 to 2,065 s each on 16 vCPUs (AMD EPYC).", "r²SCAN relaxation of the perfect cell in VASP, with core levels (170 atoms): 1,010 s on 16 vCPUs (AMD EPYC).", "r²SCAN single point in VASP, and its Bader charges in critic2, 3 runs (169 to 170 atoms): 549 to 847 s each on 16 vCPUs (AMD EPYC).", "r²SCAN single points without a core hole and with each, in VASP, from a semilocal warm-up, 3 runs (169 to 170 atoms): 930 to 1,488 s each on 16 vCPUs (AMD EPYC).", "HSE06 single point without a core hole, in VASP, from a semilocal warm-up, 3 runs (169 to 170 atoms): 2,111 to 3,232 s each on 16 vCPUs (AMD EPYC, Intel Xeon).", "HSE06 single point with a core hole, in VASP, from a semilocal warm-up, 7 runs (169 to 170 atoms): 2,647 to 4,444 s each on 16 vCPUs (AMD EPYC, Intel Xeon).", "PBEsol single points without a core hole and with each, in VASP, from a semilocal warm-up, 3 runs (169 to 170 atoms): 570 to 1,438 s each on 16 vCPUs (AMD EPYC).", "PBEsol single point without a core hole, in VASP, from a semilocal warm-up (170 atoms): 371 s on 16 vCPUs (AMD EPYC)."]}